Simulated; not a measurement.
{"material": "amorphous B₀.₇La₀.₃O₁.₅ on 4H-SiC", "family": "amorphous insulators on GaN and silicon carbide", "design": {"channel": "4H-SiC", "host": "B", "guest": "La", "share": 0.3, "nitrogen": 0}, "what": "one cell of amorphous B₀.₇La₀.₃O₁.₅", "formula": "La14B32O69", "method": "Quenched from the melt with the learned potential PET-MAD, which also gave the vibrations, and relaxed with its cell in r²SCAN (our DFT code). The gap with vibrations is from one snapshot, so its difference from the gap at rest is noisy. A gap is at Γ. It passes over one filled level for every 20 anions, and up to as many empty ones that are spread over fewer than ten atoms. The optical permittivity is from r²SCAN in VASP.", "check_against_measurements": {"summary": "Barriers for holes were compared with 18 photoemission values from three groups, mostly of simple oxides on GaN. A change of insulator within one group's values was 0.63 eV off, against 1.03 eV for predicting no change, but among the metal oxides alone it was hardly better than predicting no change. Barriers for electrons failed the same check (1.6 eV off, no better than no change), and oxynitrides, the interface's own dipole and the other properties are unchecked.", "properties": {"barrier for holes": {"bar": "missed, with an error in a change of 0.63 eV, where 0.5 was allowed and predicting no change gives 1.03", "least_change_taken_as_resolved": "0.65 eV"}}, "failed": {"barrier for electrons": "an error in a change of 1.63 eV, against a bar of 0.50 and 1.60 for predicting no change"}}, "known_limit": "Against 12 measured cases on GaN and SiC, ten of this method's conduction edges were within about 0.8 eV, as often high as low. MgO's was about 3 eV too low, and that of an oxide of Al and Ti 1.5 eV too high. So a change in the barrier for electrons between insulators was no better than predicting none.", "caveats": ["By our own rule, a cell is partly crystallised if its cations' strongest Bragg peak is over half a perfect crystal's. Glassy ones have 0.15 to 0.4 of it, and some lie between.", "The hybrid's gaps of these glasses can miss those of real films by about 2 eV either way. Silica's is 9.9 eV against a measured 8.9 (Afanas'ev and Stesmans, 2000), and MgO's barriers on GaN are 2.3 eV for holes and 0.1 for electrons, against a measured 1.2 and 2.8 (Supardan and colleagues, 2019)."], "quench_ps": 14.7, "partly_crystallised": false, "density_g_cm3": 3.613, "optical_permittivity_zz": 2.829, "gap_ev": {"r2scan": 4.996, "hse06": 6.072, "dielectric_dependent_pbe0": 7.787, "dielectric_dependent_pbe0_with_vibrations": 7.573}, "cations": {"B": {"anions_around": 2.969, "median_bond_angstrom": 1.378}, "La": {"anions_around": 7.571, "median_bond_angstrom": 2.495}}, "largest_force_left_ev_angstrom": 0.057, "structure_from_learned_potential": {"lattice_angstrom": [[11.613, 0.0, 0.0], [0.0, 11.613, 0.0], [0.0, 0.0, 11.613]], "sites_fractional": [["La", 0.9198, 0.2034, 0.3104], ["B", 0.4295, 0.1295, 0.9496], ["B", 0.1218, 0.4645, 0.8167], ["B", 0.6033, 0.8049, 0.7654], ["B", 0.5089, 0.9273, 0.9734], ["O", 0.0969, 0.0907, 0.3304], ["O", 0.4683, 0.2881, 0.5431], ["O", 0.5167, 0.0522, 0.9623], ["B", 0.7385, 0.5942, 0.577], ["La", 0.3168, 0.7084, 0.8775], ["O", 0.3594, 0.4482, 0.4682], ["O", 0.0132, 0.0394, 0.1554], ["B", 0.2417, 0.9461, 0.7316], ["O", 0.3375, 0.2331, 0.2031], ["O", 0.3627, 0.9453, 0.3694], ["O", 0.3172, 0.3832, 0.6515], ["O", 0.3368, 0.1366, 0.021], ["O", 0.6916, 0.6306, 0.9352], ["O", 0.3944, 0.4224, 0.0272], ["B", 0.2076, 0.7429, 0.3446], ["O", 0.7537, 0.3326, 0.3934], ["B", 0.01, 0.6453, 0.8505], ["B", 0.4855, 0.4912, 0.0255], ["B", 0.5775, 0.3297, 0.0656], ["O", 0.0702, 0.1368, 0.8706], ["O", 0.1029, 0.1842, 0.6065], ["La", 0.8096, 0.8032, 0.9625], ["O", 0.9891, 0.9149, 0.9891], ["O", 0.2089, 0.7954, 0.0542], ["B", 0.956, 0.1303, 0.8631], ["O", 0.3327, 0.6836, 0.6778], ["B", 0.345, 0.4249, 0.3546], ["B", 0.7748, 0.4368, 0.3665], ["O", 0.2415, 0.9409, 0.6136], ["O", 0.9393, 0.6787, 0.1549], ["O", 0.215, 0.0677, 0.1617], ["O", 0.7279, 0.8484, 0.2975], ["La", 0.7433, 0.4419, 0.8539], ["O", 0.7251, 0.1009, 0.6488], ["La", 0.1858, 0.9739, 0.9669], ["O", 0.8902, 0.9026, 0.4067], ["B", 0.7979, 0.1521, 0.7276], ["O", 0.4882, 0.5979, 0.9715], ["B", 0.5812, 0.653, 0.9158], ["B", 0.946, 0.9673, 0.0833], ["O", 0.7992, 0.5382, 0.3421], ["O", 0.5517, 0.8632, 0.6807], ["O", 0.2272, 0.6962, 0.2373], ["O", 0.7847, 0.6865, 0.5436], ["B", 0.1176, 0.4436, 0.3433], ["B", 0.9874, 0.7606, 0.6647], ["O", 0.4376, 0.3863, 0.2895], ["O", 0.9459, 0.3266, 0.5988], ["O", 0.2776, 0.7078, 0.4335], ["O", 0.69, 0.503, 0.6115], ["O", 0.5405, 0.7223, 0.8285], ["B", 0.5351, 0.2836, 0.8624], ["La", 0.2262, 0.2324, 0.7567], ["O", 0.2296, 0.596, 0.0603], ["O", 0.7747, 0.2619, 0.7586], ["O", 0.9334, 0.1481, 0.5033], ["O", 0.0374, 0.688, 0.5896], ["O", 0.4388, 0.2132, 0.8634], ["O", 0.1118, 0.8099, 0.3659], ["O", 0.2817, 0.0427, 0.7876], ["La", 0.0747, 0.9768, 0.5006], ["O", 0.5409, 0.9132, 0.2656], ["O", 0.5893, 0.4479, 0.0685], ["B", 0.9729, 0.4066, 0.6818], ["B", 0.6175, 0.8656, 0.3438], ["B", 0.3858, 0.367, 0.5599], ["O", 0.1103, 0.5847, 0.8247], ["O", 0.9786, 0.2906, 0.0797], ["O", 0.8308, 0.4178, 0.0245], ["O", 0.2399, 0.4409, 0.3046], ["O", 0.6131, 0.885, 0.0095], ["O", 0.719, 0.8219, 0.7834], ["B", 0.4303, 0.9665, 0.2824], ["B", 0.9706, 0.6064, 0.0745], ["B", 0.2187, 0.699, 0.1189], ["La", 0.211, 0.5752, 0.5784], ["O", 0.9493, 0.8676, 0.6357], ["O", 0.9559, 0.6361, 0.9562], ["O", 0.5376, 0.2637, 0.1565], ["La", 0.7492, 0.905, 0.5959], ["O", 0.9645, 0.7274, 0.7821], ["O", 0.8968, 0.0957, 0.7643], ["O", 0.8326, 0.9521, 0.1073], ["O", 0.1994, 0.8578, 0.7987], ["O", 0.8809, 0.1536, 0.9545], ["O", 0.083, 0.5341, 0.4064], ["O", 0.4086, 0.8769, 0.9519], ["B", 0.3299, 0.1173, 0.1513], ["B", 0.4364, 0.2943, 0.2167], ["B", 0.9349, 0.4022, 0.0657], ["La", 0.6585, 0.0475, 0.1385], ["O", 0.0096, 0.4919, 0.0931], ["O", 0.7674, 0.0483, 0.3234], ["O", 0.4205, 0.0444, 0.1907], ["O", 0.1704, 0.3961, 0.8929], ["O", 0.8035, 0.1994, 0.1355], ["O", 0.9017, 0.474, 0.7399], ["O", 0.0921, 0.4157, 0.7095], ["B", 0.114, 0.0622, 0.2209], ["B", 0.9974, 0.2188, 0.572], ["O", 0.5629, 0.3546, 0.7784], ["O", 0.6068, 0.2755, 0.9637], ["B", 0.8015, 0.9376, 0.3391], ["La", 0.6547, 0.2892, 0.5878], ["B", 0.8842, 0.2139, 0.0541], ["La", 0.2077, 0.4022, 0.0948], ["La", 0.3995, 0.8306, 0.5412], ["La", 0.9447, 0.6916, 0.3739], ["O", 0.5952, 0.8501, 0.4548], ["O", 0.0564, 0.3567, 0.3004]]}, "structure_after_r2scan": {"lattice_angstrom": [[11.484, -0.205, -0.025], [-0.205, 11.668, 0.154], [-0.025, 0.154, 11.647]], "sites_fractional": [["La", 0.9156, 0.187, 0.3308], ["B", 0.4343, 0.1268, 0.9465], ["B", 0.1127, 0.4559, 0.8064], ["B", 0.6146, 0.8205, 0.7623], ["B", 0.5115, 0.9252, 0.9723], ["O", 0.1097, 0.0981, 0.3322], ["O", 0.4628, 0.3094, 0.5493], ["O", 0.5198, 0.0495, 0.9584], ["B", 0.7333, 0.6092, 0.5667], ["La", 0.3219, 0.7058, 0.8701], ["O", 0.3278, 0.4418, 0.4613], ["O", 0.008, 0.0428, 0.1697], ["B", 0.2509, 0.9476, 0.7302], ["O", 0.3337, 0.2276, 0.1991], ["O", 0.3639, 0.9471, 0.3714], ["O", 0.3105, 0.3982, 0.6545], ["O", 0.3418, 0.1328, 0.0189], ["O", 0.6972, 0.6333, 0.9234], ["O", 0.4014, 0.4141, 0.0123], ["B", 0.2142, 0.7413, 0.3323], ["O", 0.7533, 0.3253, 0.4124], ["B", 0.0103, 0.6418, 0.8376], ["B", 0.4908, 0.49, 0.0135], ["B", 0.5766, 0.3367, 0.0778], ["O", 0.073, 0.1388, 0.8746], ["O", 0.108, 0.168, 0.6093], ["La", 0.8144, 0.8056, 0.9668], ["O", 0.9922, 0.9236, 0.0004], ["O", 0.2006, 0.7807, 0.0432], ["B", 0.9567, 0.1338, 0.8736], ["O", 0.3329, 0.6837, 0.6729], ["B", 0.3158, 0.4208, 0.3481], ["B", 0.7777, 0.4273, 0.3766], ["O", 0.2587, 0.943, 0.613], ["O", 0.9276, 0.6789, 0.1352], ["O", 0.2152, 0.059, 0.1589], ["O", 0.727, 0.8362, 0.2959], ["La", 0.7547, 0.4453, 0.8677], ["O", 0.7209, 0.1163, 0.6553], ["La", 0.1921, 0.9655, 0.9653], ["O", 0.9013, 0.8996, 0.389], ["B", 0.7883, 0.1583, 0.7441], ["O", 0.4921, 0.5951, 0.9555], ["B", 0.5862, 0.6554, 0.9028], ["B", 0.9458, 0.9725, 0.0927], ["O", 0.7972, 0.5293, 0.346], ["O", 0.5627, 0.8803, 0.6786], ["O", 0.2492, 0.6954, 0.2303], ["O", 0.7917, 0.6983, 0.5364], ["B", 0.0913, 0.4456, 0.3466], ["B", 0.9924, 0.7735, 0.6589], ["O", 0.4109, 0.3932, 0.2825], ["O", 0.9352, 0.2862, 0.6071], ["O", 0.2772, 0.7141, 0.4299], ["O", 0.6732, 0.5217, 0.5989], ["O", 0.5477, 0.7334, 0.8222], ["B", 0.5366, 0.2927, 0.8768], ["La", 0.228, 0.2317, 0.7545], ["O", 0.2544, 0.5915, 0.0589], ["O", 0.7585, 0.2592, 0.7872], ["O", 0.935, 0.1053, 0.5186], ["O", 0.0454, 0.7147, 0.5772], ["O", 0.4466, 0.2129, 0.8607], ["O", 0.1155, 0.8041, 0.3399], ["O", 0.2862, 0.0445, 0.7877], ["La", 0.0959, 0.9577, 0.4888], ["O", 0.5401, 0.9088, 0.2655], ["O", 0.5921, 0.4546, 0.0679], ["B", 0.9599, 0.38, 0.6738], ["B", 0.6186, 0.8622, 0.3435], ["B", 0.3733, 0.3786, 0.5601], ["O", 0.1031, 0.5762, 0.8054], ["O", 0.9891, 0.2963, 0.0891], ["O", 0.8365, 0.4189, 0.0411], ["O", 0.2085, 0.4289, 0.2975], ["O", 0.6163, 0.8861, 0.0095], ["O", 0.7308, 0.839, 0.7835], ["B", 0.4324, 0.9651, 0.2832], ["B", 0.9688, 0.6051, 0.0645], ["B", 0.2313, 0.6925, 0.1132], ["La", 0.2016, 0.5818, 0.5734], ["O", 0.9578, 0.8821, 0.6384], ["O", 0.9564, 0.6254, 0.9431], ["O", 0.538, 0.2773, 0.1753], ["La", 0.765, 0.932, 0.5931], ["O", 0.9681, 0.7274, 0.7722], ["O", 0.8883, 0.1017, 0.779], ["O", 0.8306, 0.951, 0.1124], ["O", 0.206, 0.8565, 0.7956], ["O", 0.8883, 0.1566, 0.969], ["O", 0.0751, 0.5448, 0.3998], ["O", 0.4087, 0.8731, 0.9533], ["B", 0.3315, 0.1133, 0.1491], ["B", 0.4281, 0.2977, 0.2203], ["B", 0.9434, 0.4052, 0.0784], ["La", 0.6588, 0.0492, 0.136], ["O", 0.0194, 0.4992, 0.0971], ["O", 0.7584, 0.0348, 0.3294], ["O", 0.4242, 0.0441, 0.1904], ["O", 0.166, 0.3962, 0.8868], ["O", 0.8119, 0.1979, 0.1486], ["O", 0.8825, 0.4518, 0.7114], ["O", 0.0782, 0.3992, 0.7064], ["B", 0.1167, 0.0649, 0.2238], ["B", 0.9956, 0.1844, 0.5832], ["O", 0.5651, 0.3768, 0.8026], ["O", 0.6011, 0.2744, 0.9824], ["B", 0.802, 0.9274, 0.3333], ["La", 0.6493, 0.3081, 0.6086], ["B", 0.894, 0.2156, 0.0676], ["La", 0.2163, 0.4015, 0.0844], ["La", 0.4109, 0.8295, 0.5417], ["La", 0.9359, 0.6947, 0.3572], ["O", 0.6029, 0.855, 0.4561], ["O", 0.0139, 0.3609, 0.3291]]}, "run_times": ["r²SCAN and HSE06 on the channel's crystal in our DFT code (8 atoms): 8 s on 16 vCPUs (Intel Xeon).", "melt, quench and vibrations of the glass with PET-MAD, 6 runs (115 atoms): 2,564 to 2,788 s each on 4 vCPUs (AMD EPYC).", "r²SCAN relaxation of the glass in our DFT code, 6 runs (115 atoms): 233 to 749 s each on 16 vCPUs (AMD EPYC).", "levels of the glass in our DFT code, once with HSE06 and twice with dielectric-dependent PBE0, 6 runs (115 atoms): 263 to 948 s each on 16 vCPUs (AMD EPYC, Intel Xeon).", "melt and quench of the insulator on the channel with PET-MAD, 10 runs (290 atoms): 742 to 2,698 s each on 16 vCPUs (AMD EPYC, Intel Xeon).", "r²SCAN relaxation of the stack in our DFT code, 10 runs (386 atoms): 237 to 485 s each on 16 vCPUs (AMD EPYC, Intel Xeon)."]}